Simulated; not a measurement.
{"formula": "Zn3(PO4)2", "space_group": "P2_1/c", "property": "relaxed structure and formation energy", "method": {"name": "r²SCAN", "program": "dft", "known_error": "On oxides and halides in our tests, it missed measured formation enthalpies by 0.07 eV per atom and volumes by 1% on average. Its competing phases and elements may have used any of our builds. Put on one zero, their energies agreed within 0.13 meV per atom in nine of ten, but about one magnetic run in fifty ended in another state."}, "notes": ["A learned potential took the relaxation's first steps, and DFT finished it. No distortion of lower symmetry was looked for, except any that an order of spins or orbitals brings, so the crystal may be unstable against one.", "The hull is built from a list of measured and predicted phases of these elements, in the same method. Most of those were relaxed by a learned potential and then loosely by DFT, which in a few left the potential's cell as it was.", "A label such as Zn1 counts that element's sites, in the structure's order.", "The formation energy is relative to hcp Zn, black P (measured enthalpies usually start from red P or else from white P, which lies higher) and O₂ molecules.", "The relaxed crystal is itself among the listed phases, one from the Materials Project.", "The gap in r²SCAN is typically 20 to 30% too narrow, by our tests."], "structure": {"cell": {"a": 8.271, "b": 9.137, "c": 8.716, "beta": 112.96}, "sites": [["Zn", "4e", 0.0131, 0.1104, 0.3704], ["Zn", "4e", 0.2962, 0.1118, 0.0562], ["Zn", "4e", 0.4158, 0.7338, 0.0311], ["P", "4e", 0.1409, 0.614, 0.6793], ["P", "4e", 0.3574, 0.0599, 0.6915], ["O", "4e", 0.044, 0.181, 0.9228], ["O", "4e", 0.1285, 0.042, 0.2359], ["O", "4e", 0.1612, 0.0201, 0.603], ["O", "4e", 0.2213, 0.7255, 0.8188], ["O", "4e", 0.2517, 0.6009, 0.5725], ["O", "4e", 0.3953, 0.1836, 0.5905], ["O", "4e", 0.3943, 0.1143, 0.8702], ["O", "4e", 0.471, 0.5761, 0.1994]], "relaxed_in": "r²SCAN", "before_relaxation": {"source": "a calculated one from the Materials Project", "space_group": "P2_1/c", "cell": {"a": 8.426, "b": 9.243, "c": 8.881, "beta": 113}, "sites": [["Zn", "4e", 0.015, 0.1082, 0.371], ["Zn", "4e", 0.2917, 0.1116, 0.052], ["Zn", "4e", 0.4163, 0.7327, 0.0331], ["P", "4e", 0.1429, 0.6144, 0.6813], ["P", "4e", 0.3552, 0.0616, 0.6913], ["O", "4e", 0.0397, 0.1828, 0.9192], ["O", "4e", 0.1273, 0.0416, 0.2342], ["O", "4e", 0.1605, 0.0221, 0.6046], ["O", "4e", 0.2249, 0.7235, 0.8208], ["O", "4e", 0.2511, 0.6005, 0.5738], ["O", "4e", 0.3915, 0.1853, 0.5908], ["O", "4e", 0.3935, 0.116, 0.8689], ["O", "4e", 0.4677, 0.5735, 0.1983]]}}, "values": {"formation_energy_eV_per_atom": -2.125, "energy_above_hull_meV_per_atom": 9, "cohesive_energy_eV_per_atom": 4.73, "band_gap_eV": 4.15, "gap_is_direct": false, "least_direct_gap_eV": 4.21, "density_g_per_cm3": 4.23, "volume_Å3_per_atom": 11.66, "magnetic_order": "none", "dimensions_of_bonding": 3, "is_polar": false, "nearest_neighbours_Å": {"P–O": 1.53, "Zn–O": 1.88}, "neighbours": {"Zn1": "5 O (4 at 1.88 to 2.09 and 1 at 2.50 Å)", "Zn2": "6 O (5 at 1.99 to 2.27 and 1 at 2.55 Å)", "Zn3": "5 O at 1.92 to 2.25 Å [distorted ZnO₅ square pyramid]", "P1 and P2": "4 O at 1.53 to 1.56 Å", "O1, O3, O5, O6 and O7": "1 P at 1.54 to 1.56 Å and 2 Zn at 1.95 to 2.25 Å", "O2 and O4": "1 P at 1.53 Å and 2 Zn (1 at 1.88 to 1.92 and 1 at 2.50 to 2.55 Å)", "O8": "1 P at 1.54 Å and 2 Zn at 1.98 and 2.27 Å"}, "shortest_distances_of_other_pairs_Å": {"Zn–P": 2.78, "Zn–Zn": 3.1}, "lowest_mixture_of_other_formulas": [{"formula": "Zn4O(PO4)2", "space_group": "P2_1", "share_of_atoms": 0.577, "formation_energy_eV_per_atom": -2.059, "structure_is_by_analogy": true}, {"formula": "Zn2P2O7", "space_group": "Pbcm", "share_of_atoms": 0.423, "formation_energy_eV_per_atom": -2.188, "structure_is_from": "the Materials Project"}], "energy_above_that_mixture_meV_per_atom": -11}, "measured": ["Measured on Zn3(PO4)2 (monoclinic, C2/c): density 3.83 g/cm³.", "Measured on Zn3(PO4)2 (monoclinic): density 4 g/cm³ (288 K).", "Measured on Zn3(PO4)2 (phase not stated): formation enthalpy -2892 kJ/mol (298 K).", "Measured on Zn3P2O8 (C2/c): volume 12.80 Å³/atom (diffraction)."], "notes_on_the_results": {"notes": ["Through its 5 O, Zn1 shares edges with 1 Zn and 1 P, and corners with 3 Zn (Zn–O–Zn 116 to 146°) and 3 P. Through its 6 O, Zn2 shares edges with 1 Zn and 1 P, and corners with 4 Zn (Zn–O–Zn 116 to 146°) and 4 P. Through its 5 O, Zn3 shares an edge with 1 Zn, and corners with 3 Zn (Zn–O–Zn 117 to 139°) and 5 P. Through its 4 O, P1 shares edges with 2 Zn, and corners with 4 Zn. Through its 4 O, P2 shares corners with 8 Zn.", "The crystal lies 9 meV per atom above another structure of this formula, a measured one (COD 1534346) in space group C2/c. That structure has a formation energy of −2.133 eV per atom and 13.0 Å³ per atom, and is listed with 26 atoms in its primitive cell. On its own mesh of k-points, that structure's gap is 4.2 eV in r²SCAN.", "The Zn₂P₂O₇ in the mixture lies 3 meV per atom below a measured form, which is in space group C2/c (COD 2310787).", "No moments survive from a start with parallel spins.", "The band gap is indirect, from a point near k = (0.5, 0.39, 0) to Γ. The least direct gap lies at Γ. Here k is in the reciprocal axes of the conventional cell."]}, "run_times": {"relaxation_and_ground_state": ["The learned potential PET-MAD, first guess at the structure, which DFT may not use (52 atoms): 18 s on 4 vCPUs (Intel Xeon).", "r²SCAN single point, 2 runs (52 atoms): 18 s (16 k-points, spin-polarised) and 19 s (72 k-points) on 16 vCPUs (AMD EPYC).", "r²SCAN relaxation (52 atoms, 16 k-points, 6 steps): 19 s on 16 vCPUs (AMD EPYC).", "r²SCAN single point with band energies, 3 runs (52 atoms, 16 k-points): from 19 s (bands at 25 k-points) to 32 s (bands at 69 k-points) on 16 vCPUs (AMD EPYC), summing to 74 s.", "Together these used 36 vCPU-minutes."]}}